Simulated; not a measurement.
{"formula": "Sr2CaSn9", "space_group": "P4/mmm", "property": "plasma frequency and Fermi velocity", "method": {"name": "r²SCAN", "program": "The DFT code and BoltzTraP2 26.3.1", "known_error": "In our tests on 28 metals, its plasma frequencies missed the measured ones by 13% in the median and were mostly too high, most of all in the magnets Fe and FeSn, at 1.7 and 2.6 times the measured."}, "notes": ["BoltzTraP2 interpolated the bands from 15120 irreducible k-points. The sums over the Fermi surface are at 300 K, without spin–orbit coupling. The plasma frequency is Drude's, unscreened. All electrons are taken to have one mean free path λ, which isn't calculated. Correlations that make electrons heavier are left out.", "The remaining notes are on the crystal's structure and ground state.", "r²SCAN puts grey tin, the reference for Sn, about 0.1 eV per atom too far below white tin, the metal (against the real difference in Mehl et al., arXiv:2010.07168). So a metal's formation energy can be about 0.1 eV too high for each Sn atom, as our fit to measured intermetallics also finds, with a wide scatter. That changes its energy above the hull only where elemental Sn is a competing phase."], "values": {"plasma_frequency_eV": 4.52, "rms_fermi_velocity_1e5_m_per_s": 9.26, "resistivity_times_mean_free_path_1e-16_ohm_m2": 24.0, "lowest_plasma_frequency_eV": 4.5, "highest_plasma_frequency_eV": 4.53, "resistivity_times_mean_free_path_along_best_axis_1e-16_ohm_m2": 23.9, "resistivity_times_mean_free_path_along_worst_axis_1e-16_ohm_m2": 24.2}, "structure": {"cell": {"a": 4.808, "c": 14.46}, "sites": [["Sr", "2g", 0, 0, 0.3309], ["Ca", "1a", 0, 0, 0], ["Sn", "1c", 0.5, 0.5, 0], ["Sn", "2e", 0, 0.5, 0.5], ["Sn", "2h", 0.5, 0.5, 0.3316], ["Sn", "4i", 0, 0.5, 0.1615]], "relaxed_in": "r²SCAN", "starting_structure": "a calculated one from the Alexandria database"}, "ground_state": {"method": "r²SCAN", "program": "dft", "energy_above_hull_meV_per_atom": 77, "magnetic_order": "none"}, "notes_on_the_results": {"notes": ["The plasma frequency is 4.53 eV in the ab plane and 4.50 along c, with a root mean square of 4.52. On their own k-mesh, these sums have 0.25 states per eV and atom at the Fermi level.", "The resistivity times λ is 23.9 × 10⁻¹⁶ Ω m² in the ab plane and 24.2 along c, with a harmonic mean of 24.0."]}, "run_times": {"this_property": ["r²SCAN single point with band energies (12 atoms, 128 k-points, bands at 40 k-points): 25 s on 4 vCPUs (AMD EPYC).", "r²SCAN single point with band energies, 24 runs (12 atoms, 128 k-points): from 12 s (bands at 72 k-points) to 1.7 min (bands at 2,160 k-points) on 16 vCPUs (AMD EPYC), summing to 23 min.", "BoltzTraP2, band interpolation and Boltzmann transport, 6 runs (12 atoms, 6 bands): from 8 s (40 irreducible k-points) to 67 s (2,800 irreducible k-points) on 4 vCPUs (AMD EPYC), summing to 2.0 min.", "BoltzTraP2, band interpolation and Boltzmann transport, 2 runs (12 atoms, 6 bands): 7.3 min (7,420 irreducible k-points) and 27 min (15,120 irreducible k-points) on 32 vCPUs (AMD EPYC).", "Together these used 24 vCPU-hours."]}}